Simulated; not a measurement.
{"material": "amorphous Si₀.₆Ca₀.₄O₁.₆ on monolayer MoS₂", "family": "amorphous insulators on monolayer channels", "design": {"channel": "MoS2", "host": "Si", "guest": "Ca", "share": 0.4, "nitrogen": 0}, "what": "one cell of amorphous Si₀.₆Ca₀.₄O₁.₆", "formula": "Ca18O72Si27", "method": "Quenched from the melt with the learned potential PET-MAD, which also gave the vibrations, and relaxed with its cell in r²SCAN (our DFT code). The gap with vibrations is from one snapshot, so its difference from the gap at rest is noisy. A gap is at Γ. It passes over one filled level for every 20 anions, and up to as many empty ones that are spread over fewer than ten atoms. The optical permittivity is from r²SCAN in VASP.", "check_against_measurements": {"summary": "This method failed its check, against 20 barriers for holes by photoemission on MoS₂ and WS₂ of one or more layers. A change of insulator was 1.31 eV off (root mean square), where 0.5 was allowed and predicting no change gives 1.28. The values were 1.0 eV off, and the worst, one each of TiO₂ and ZnO, 2.5 eV. Three changes of channel on silica were 0.95 eV off, against 0.57. Six conduction edges by internal photoemission were from 0.4 eV too low to 1.4 eV too high. These figures are from before hydrogen was tethered to the anions in the melt. The channel's gap, which the barrier for electrons subtracts, is unchecked, as are the density, the permittivity and the bonds.", "properties": {}}, "caveats": ["By our own rule, a cell is partly crystallised if its cations' strongest Bragg peak is over half a perfect crystal's. Glassy ones have 0.15 to 0.4 of it, and some lie between.", "The hybrid's gaps of these glasses can miss those of real films by about 2 eV either way. Silica's is 9.9 eV against a measured 8.9 (Afanas'ev and Stesmans, 2000)."], "quench_ps": 13.8, "partly_crystallised": false, "density_g_cm3": 2.505, "optical_permittivity_zz": 2.416, "gap_ev": {"r2scan": 4.698, "hse06": 5.728, "dielectric_dependent_pbe0": 8.044, "dielectric_dependent_pbe0_with_vibrations": 7.895}, "cations": {"Ca": {"anions_around": 5.556, "median_bond_angstrom": 2.368}, "Si": {"anions_around": 4.0, "median_bond_angstrom": 1.63}}, "largest_force_left_ev_angstrom": 0.034, "structure_from_learned_potential": {"lattice_angstrom": [[12.122, 0.0, 0.0], [0.0, 12.122, 0.0], [0.0, 0.0, 12.122]], "sites_fractional": [["Ca", 0.58, 0.9923, 0.9023], ["O", 0.8404, 0.6776, 0.6651], ["Ca", 0.4196, 0.2215, 0.8871], ["O", 0.9375, 0.8778, 0.6219], ["O", 0.5755, 0.3438, 0.9699], ["O", 0.7259, 0.8692, 0.6365], ["O", 0.6953, 0.188, 0.0572], ["Si", 0.0501, 0.5013, 0.242], ["O", 0.6485, 0.1925, 0.3055], ["Ca", 0.7522, 0.4996, 0.6048], ["O", 0.6093, 0.3676, 0.6086], ["O", 0.2161, 0.2951, 0.4454], ["O", 0.5964, 0.1678, 0.8585], ["O", 0.7002, 0.0412, 0.4461], ["Si", 0.7866, 0.8513, 0.9131], ["O", 0.2714, 0.8215, 0.6739], ["O", 0.7546, 0.4813, 0.2438], ["O", 0.4757, 0.5229, 0.91], ["O", 0.9833, 0.0627, 0.7325], ["O", 0.9496, 0.7023, 0.3235], ["O", 0.4091, 0.9642, 0.1914], ["O", 0.9588, 0.465, 0.3362], ["O", 0.8062, 0.3771, 0.4523], ["O", 0.281, 0.5482, 0.8264], ["O", 0.8856, 0.4, 0.7256], ["Ca", 0.0477, 0.4178, 0.9915], ["Si", 0.666, 0.2438, 0.9424], ["O", 0.9881, 0.2778, 0.109], ["Ca", 0.8255, 0.5746, 0.0823], ["Si", 0.0683, 0.6854, 0.3823], ["Si", 0.3366, 0.3439, 0.4203], ["O", 0.4956, 0.4518, 0.1324], ["Si", 0.3702, 0.454, 0.8532], ["O", 0.616, 0.9773, 0.2478], ["O", 0.1214, 0.8054, 0.3947], ["O", 0.2809, 0.6106, 0.0428], ["Si", 0.8234, 0.7029, 0.3695], ["Si", 0.1185, 0.5904, 0.6145], ["O", 0.3727, 0.6933, 0.4641], ["O", 0.4261, 0.1417, 0.0558], ["O", 0.0476, 0.0805, 0.5212], ["Ca", 0.3585, 0.7778, 0.0653], ["Ca", 0.8816, 0.002, 0.4504], ["O", 0.5329, 0.9438, 0.7149], ["Si", 0.8074, 0.4225, 0.837], ["O", 0.0203, 0.0265, 0.1014], ["O", 0.2422, 0.0061, 0.0665], ["O", 0.0234, 0.2228, 0.3241], ["Si", 0.1837, 0.7859, 0.7599], ["O", 0.247, 0.5742, 0.5915], ["Ca", 0.0317, 0.3373, 0.462], ["O", 0.4878, 0.829, 0.349], ["O", 0.1595, 0.9742, 0.2645], ["Ca", 0.4049, 0.8724, 0.5774], ["Si", 0.3957, 0.7303, 0.336], ["Si", 0.4819, 0.396, 0.6188], ["Si", 0.8211, 0.4663, 0.356], ["Si", 0.9757, 0.9307, 0.7415], ["Ca", 0.5295, 0.256, 0.1799], ["O", 0.3276, 0.4832, 0.4133], ["O", 0.8806, 0.4918, 0.9236], ["Si", 0.14, 0.0436, 0.1458], ["Si", 0.8309, 0.7934, 0.6043], ["Ca", 0.9446, 0.6555, 0.838], ["O", 0.3889, 0.3137, 0.3029], ["O", 0.7961, 0.5843, 0.4279], ["O", 0.5612, 0.7272, 0.6836], ["O", 0.6712, 0.8265, 0.8403], ["O", 0.0881, 0.8766, 0.786], ["O", 0.8237, 0.7949, 0.4673], ["O", 0.6454, 0.5598, 0.0247], ["O", 0.7468, 0.7259, 0.2653], ["O", 0.1035, 0.6792, 0.7136], ["O", 0.4586, 0.5257, 0.5817], ["O", 0.1711, 0.1725, 0.1828], ["O", 0.9952, 0.5397, 0.1324], ["O", 0.8127, 0.0342, 0.262], ["Si", 0.0724, 0.2633, 0.2088], ["O", 0.3293, 0.3649, 0.9395], ["Si", 0.2173, 0.6189, 0.9256], ["Si", 0.2187, 0.8847, 0.3458], ["Si", 0.6168, 0.843, 0.7098], ["O", 0.09, 0.5898, 0.9265], ["O", 0.1303, 0.5939, 0.3036], ["Si", 0.9768, 0.137, 0.6182], ["Si", 0.0191, 0.3688, 0.7203], ["O", 0.4235, 0.3867, 0.7443], ["O", 0.71, 0.4964, 0.7875], ["O", 0.4221, 0.9361, 0.9781], ["O", 0.1322, 0.3927, 0.2216], ["O", 0.2327, 0.7486, 0.8817], ["O", 0.4275, 0.6304, 0.2595], ["O", 0.0556, 0.6336, 0.5043], ["O", 0.2848, 0.9498, 0.4378], ["O", 0.0622, 0.4707, 0.6374], ["Ca", 0.6022, 0.6076, 0.2087], ["Ca", 0.3258, 0.481, 0.1982], ["O", 0.5476, 0.7995, 0.1422], ["O", 0.7736, 0.3032, 0.887], ["Si", 0.6928, 0.0689, 0.3177], ["O", 0.8832, 0.8847, 0.8268], ["Ca", 0.1808, 0.1196, 0.4027], ["O", 0.0285, 0.2619, 0.6379], ["Ca", 0.7587, 0.8787, 0.1616], ["Ca", 0.8686, 0.1327, 0.1038], ["Si", 0.5158, 0.8925, 0.2311], ["Ca", 0.6983, 0.2258, 0.5051], ["O", 0.8215, 0.7383, 0.9735], ["O", 0.4132, 0.3195, 0.5311], ["O", 0.8536, 0.1488, 0.5738], ["O", 0.2909, 0.792, 0.2755], ["Ca", 0.6138, 0.6364, 0.8397], ["Si", 0.549, 0.4684, 0.0127], ["O", 0.0803, 0.3508, 0.8303], ["Si", 0.377, 0.0205, 0.07], ["Si", 0.3529, 0.5683, 0.5133], ["O", 0.7526, 0.9506, 0.9931]]}, "structure_after_r2scan": {"lattice_angstrom": [[11.973, -0.008, -0.159], [-0.008, 11.972, -0.01], [-0.159, -0.01, 12.174]], "sites_fractional": [["Ca", 0.5616, 0.0082, 0.8876], ["O", 0.8454, 0.6866, 0.6363], ["Ca", 0.3247, 0.2129, 0.8866], ["O", 0.9495, 0.8823, 0.6123], ["O", 0.5925, 0.3391, 0.9959], ["O", 0.735, 0.8835, 0.6314], ["O", 0.6891, 0.1385, 0.9586], ["Si", 0.0448, 0.4876, 0.2465], ["O", 0.6222, 0.1782, 0.2171], ["Ca", 0.6985, 0.5571, 0.6015], ["O", 0.6068, 0.3765, 0.6227], ["O", 0.2019, 0.3059, 0.4522], ["O", 0.5133, 0.1926, 0.8454], ["O", 0.7093, 0.1012, 0.4094], ["Si", 0.8061, 0.8424, 0.9084], ["O", 0.2995, 0.8098, 0.7047], ["O", 0.7457, 0.482, 0.2396], ["O", 0.4966, 0.5195, 0.8965], ["O", 0.9738, 0.0654, 0.7326], ["O", 0.9617, 0.701, 0.3443], ["O", 0.4316, 0.9919, 0.1969], ["O", 0.9489, 0.4636, 0.3376], ["O", 0.7931, 0.3838, 0.4514], ["O", 0.2841, 0.5574, 0.8386], ["O", 0.9227, 0.3664, 0.7643], ["Ca", 0.0401, 0.3978, 0.0007], ["Si", 0.6261, 0.2431, 0.9032], ["O", 0.979, 0.2497, 0.1096], ["Ca", 0.8269, 0.5637, 0.0817], ["Si", 0.0786, 0.6614, 0.3997], ["Si", 0.3207, 0.3586, 0.4238], ["O", 0.4826, 0.4675, 0.1251], ["Si", 0.3781, 0.4614, 0.8513], ["O", 0.6468, 0.9558, 0.2422], ["O", 0.149, 0.7724, 0.4279], ["O", 0.2605, 0.6118, 0.0535], ["Si", 0.8276, 0.7097, 0.3626], ["Si", 0.1352, 0.5823, 0.6313], ["O", 0.3825, 0.71, 0.4728], ["O", 0.3596, 0.1583, 0.0626], ["O", 0.0608, 0.0757, 0.5292], ["Ca", 0.3335, 0.7897, 0.0605], ["Ca", 0.8985, 0.074, 0.41], ["O", 0.5358, 0.931, 0.7066], ["Si", 0.8111, 0.4039, 0.8335], ["O", 0.0061, 0.9884, 0.1161], ["O", 0.2345, 0.9721, 0.1036], ["O", 0.0046, 0.2164, 0.338], ["Si", 0.1902, 0.7883, 0.7675], ["O", 0.266, 0.5862, 0.61], ["Ca", 0.0066, 0.3404, 0.4799], ["O", 0.5006, 0.8394, 0.3484], ["O", 0.1305, 0.9481, 0.2925], ["Ca", 0.4008, 0.8788, 0.584], ["Si", 0.4082, 0.7398, 0.3424], ["Si", 0.4775, 0.4028, 0.6191], ["Si", 0.809, 0.471, 0.3546], ["Si", 0.9847, 0.9304, 0.7336], ["Ca", 0.479, 0.2715, 0.165], ["O", 0.3149, 0.4989, 0.4239], ["O", 0.8588, 0.4313, 0.9547], ["Si", 0.1242, 0.0126, 0.1703], ["Si", 0.837, 0.8085, 0.5854], ["Ca", 0.9336, 0.6315, 0.8041], ["O", 0.3656, 0.3307, 0.3041], ["O", 0.7837, 0.5944, 0.4192], ["O", 0.605, 0.7121, 0.687], ["O", 0.6826, 0.847, 0.8405], ["O", 0.1105, 0.8984, 0.7693], ["O", 0.8159, 0.8115, 0.4504], ["O", 0.6476, 0.5619, 0.03], ["O", 0.7709, 0.729, 0.2441], ["O", 0.1064, 0.6874, 0.7112], ["O", 0.4744, 0.5352, 0.5733], ["O", 0.1506, 0.144, 0.2075], ["O", 0.9996, 0.531, 0.1331], ["O", 0.8211, 0.0658, 0.2343], ["Si", 0.054, 0.2438, 0.2191], ["O", 0.3484, 0.3757, 0.9447], ["Si", 0.2024, 0.6125, 0.9321], ["Si", 0.2167, 0.8711, 0.3659], ["Si", 0.6343, 0.8413, 0.7082], ["O", 0.0781, 0.5662, 0.9148], ["O", 0.1317, 0.5773, 0.3078], ["Si", 0.9953, 0.1407, 0.6225], ["Si", 0.0571, 0.3501, 0.7484], ["O", 0.4051, 0.4034, 0.732], ["O", 0.7662, 0.5193, 0.777], ["O", 0.4066, 0.9558, 0.9815], ["O", 0.1165, 0.3715, 0.2267], ["O", 0.2084, 0.7485, 0.8968], ["O", 0.4392, 0.6275, 0.2843], ["O", 0.0662, 0.5917, 0.5134], ["O", 0.2843, 0.9512, 0.4479], ["O", 0.0895, 0.466, 0.6803], ["Ca", 0.6024, 0.6203, 0.2032], ["Ca", 0.3191, 0.5025, 0.207], ["O", 0.5172, 0.7952, 0.1396], ["O", 0.7169, 0.3065, 0.8244], ["Si", 0.6927, 0.0853, 0.2778], ["O", 0.9039, 0.87, 0.8208], ["Ca", 0.1887, 0.1225, 0.4121], ["O", 0.0684, 0.2537, 0.6539], ["Ca", 0.8442, 0.89, 0.1743], ["Ca", 0.8512, 0.1187, 0.0555], ["Si", 0.5268, 0.8966, 0.2257], ["Ca", 0.7055, 0.2425, 0.5319], ["O", 0.8213, 0.7114, 0.9392], ["O", 0.4098, 0.3282, 0.5265], ["O", 0.883, 0.1882, 0.564], ["O", 0.2961, 0.7968, 0.2834], ["Ca", 0.6465, 0.6415, 0.8602], ["Si", 0.5513, 0.4675, 0.0141], ["O", 0.1282, 0.3164, 0.8539], ["Si", 0.3622, 0.0277, 0.0832], ["Si", 0.3598, 0.5833, 0.5188], ["O", 0.7992, 0.9293, 0.0055]]}, "run_times": ["r²SCAN and HSE06 on the channel in our DFT code, 2 runs (3 to 12 atoms): 8 to 30 s each on 16 vCPUs (AMD EPYC, Intel Xeon).", "melt, quench and vibrations of the glass with PET-MAD, 6 runs (117 atoms): 1,856 to 2,880 s each on 4 vCPUs (AMD EPYC).", "r²SCAN relaxation of the glass in our DFT code, 6 runs (117 atoms): 149 to 402 s each on 16 vCPUs (AMD EPYC).", "levels of the glass in our DFT code, once with HSE06 and twice with dielectric-dependent PBE0, 6 runs (117 atoms): 276 to 575 s each on 16 vCPUs (AMD EPYC).", "melt and quench of the film with PET-MAD, 16 runs (142 atoms): 2,393 to 6,678 s each on 4 vCPUs (AMD EPYC).", "relaxation of the sheet on the film with PET-MAD and D3, 16 runs (178 atoms): 488 to 1,239 s each on 4 vCPUs (AMD EPYC).", "r²SCAN+rVV10 relaxation of the stack in our DFT code, 16 runs (178 atoms): 70 to 119 s each on 16 vCPUs (AMD EPYC, Intel Xeon)."]}